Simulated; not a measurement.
{"material": "La₀.₅Bi₀.₅Al₀.₅Sc₀.₅O₃/KNbO₃ on KNbO₃(001)", "family": "junctions of perovskite oxides", "design": {"substrate": "KNbO3", "face": "001", "first": "La0.5Bi0.5Al0.5Sc0.5O3", "second": "KNbO3"}, "junction": "La₀.₅Bi₀.₅Al₀.₅Sc₀.₅O₃/KNbO₃ on KNbO₃(001)", "structure": "perovskite", "substrate": "KNbO₃", "face": "(001)", "method": {"program": "dft", "version": "0.2.0 for most permittivities and relaxations of superlattices", "settings": "PAW at 520 eV. Each layer is relaxed in r²SCAN as a strained bulk crystal. Its band edges are those of a dielectric-dependent hybrid, which is PBE0 with its share of exact exchange set once to the inverse of the layer's electronic permittivity in r²SCAN. r²SCAN adds the shifts from a finer k-mesh and from spin–orbit coupling. The potentials at the atoms of an r²SCAN superlattice line up the two layers, whose middles are held while the interfaces relax, and the barriers are the mean of its two interfaces'."}, "check_against_measurements": {"summary": "The barrier for holes was compared with five measured junctions (Schafranek et al., 2011; Treske et al., 2015; Baniecki et al., 2017; Kim et al., 2019; Hoffmann et al., 2026), which are too few for a verdict. Two of the five are photoemission values that their authors think 0.3 and 0.4 eV too small, and two more junctions were left out since laboratories disagree. Its mean error was 0.58 eV in a value, more than the measured values' mean size of 0.34 eV, and 0.43 eV in a change between two junctions, which beats predicting no change (0.73 eV) only through one of the five. Two barriers calculated as 1.1 eV were measured as 0.16 and 0.30 eV, and one calculated as −0.54 eV as 0.15 eV. HSE06, which hadn't been chosen beforehand, did better on the same five, with 0.37 eV in a value and 0.16 eV in a change. The barrier for electrons did worse than predicting no change, with a mean error of 1.2 eV on six junctions, whose values were derived from valence offsets and gaps, or from tunnelling fits that their authors call underestimates (Kim et al., 2017 and 2019; Cho et al., 2021). Alloys and the gaps are unchecked.", "properties": {"barrier for holes": {"bar": "missed, with too few cases, an error in a change of 0.43 eV, against a bar of 0.35 and 0.73 for predicting no change, and an error in a value of 0.58 eV, against a bar of 0.17", "least_change_taken_as_resolved": "0.75 eV"}}, "failed": {"barrier for electrons": "an error in a change of 0.83 eV, against a bar of 0.13 and 0.27 for predicting no change"}}, "warnings": "An alloy is one small ordered cell, the interfaces are undoped, and the atoms don't vibrate. Whether a layer could be grown, or would relax its strain, separate or take another structure, is untested. Each bulk layer keeps a centre of inversion, so a ferroelectric is calculated unpolarised. The superlattice's free planes can polarise. In five junctions with a titanate, barring their moves in the plane changed the r²SCAN line-up by up to 0.05 eV. Relaxed in the DFT code's r²SCAN, eleven alloys' lattice constants lay from 0.1% below to 0.8% above the interpolated ones, so an alloy's strains can be out by that much. Two B cations in equal amounts are in rock-salt order, whose gap may be far from a random alloy's. The layers share an AO plane at one interface and a BO₂ plane at the other, and the barriers are the mean of the two. Those planes leave no charge even where the cations' valences differ, so any electron gas is left out.", "definitions": "The barrier for electrons is the second layer's conduction edge less the first's, and that for holes is the first's valence edge less the second's. Of the four methods, the last is the result, and the only one that the check against measurements speaks of. The substrate only sets the lattice in the plane. Strain is positive under tension, against a lattice that in an alloy is interpolated linearly between calculated ones.", "barriers_from_the_first_layer_into_the_second_eV": {"r²SCAN": {"electrons": -2.133, "holes": 0.518}, "HSE06": {"electrons": -2.148, "holes": 0.71}, "dielectric-dependent hybrid": {"electrons": -2.166, "holes": 0.557}, "that hybrid with spin–orbit coupling": {"electrons": -1.602, "holes": 0.548}}, "calculated_alignment": "staggered (type II)", "layers": [{"material": "La₀.₅Bi₀.₅Al₀.₅Sc₀.₅O₃", "is_an_ordered_model_of_an_alloy": true, "strains_along_the_cell_vectors_in_the_plane_percent": [2.1, 2.1], "principal_strains_in_the_plane_percent": [2.1, 2.1], "strain_along_the_growth_percent": -1.0, "mean_bonds_A": {"Al–O": 1.934, "Sc–O": 2.108}, "mean_B_O_B_angles_degrees": {"in the plane": 157.1, "across the plane": 154.9}, "electronic_permittivity_r2scan": 5.19, "share_of_exact_exchange": 0.193, "orbitals_of_the_edges_r2scan": {"valence": {"O 2p": 0.819, "Al 3p": 0.007, "Bi 6s": 0.147, "Bi 6p": 0.013}, "conduction": {"O 2s": 0.079, "O 2p": 0.097, "Sc 4s": 0.01, "Sc 3d": 0.183, "La 6s": 0.033, "La 5d": 0.032, "La 4f": 0.015, "Bi 6s": 0.008, "Bi 6p": 0.529}}, "gap_eV": {"r²SCAN": 3.562, "HSE06": 4.266, "dielectric-dependent hybrid": 4.544, "that hybrid with spin–orbit coupling": 3.943}, "structure_before_relaxing_A": {"symbols": ["O", "O", "O", "O", "O", "O", "O", "O", "O", "O", "O", "O", "Al", "Sc", "Sc", "Al", "La", "Bi", "La", "Bi"], "cell": [[5.652, 0.0, 0.0], [0.0, 5.652, 0.0], [0.0, 0.0, 7.732192]], "positions": [[1.2717, 1.5543, -0.193307], [4.0977, 1.2717, 0.193307], [1.5543, 4.3803, -0.193307], [4.3803, 4.0977, 0.193307], [0.282597, 0.0, 1.933048], [2.543403, 2.826, 1.933048], [1.5543, 1.2717, 4.059403], [4.3803, 1.5543, 3.672789], [1.2717, 4.0977, 4.059403], [4.0977, 4.3803, 3.672789], [-0.282597, 0.0, 5.799144], [3.108597, 2.826, 5.799144], [0.0, 0.0, 0.0], [2.826, 2.826, 0.0], [0.0, 0.0, 3.866096], [2.826, 2.826, 3.866096], [2.826, 0.0, 1.933048], [0.0, 2.826, 1.933048], [2.826, 0.0, 5.799144], [0.0, 2.826, 5.799144]]}, "structure_after_relaxing_A": {"symbols": ["O", "O", "O", "O", "O", "O", "O", "O", "O", "O", "O", "O", "Al", "Sc", "Sc", "Al", "La", "Bi", "La", "Bi"], "cell": [[5.652, 0.0, 0.0], [0.0, 5.652, 0.0], [-0.020533, -0.204925, 7.750913]], "positions": [[1.087729, 1.391245, 7.512056], [4.082915, 1.126814, 0.267093], [1.548552, 4.320262, 7.48382], [4.543738, 4.05583, 0.238857], [0.371838, 0.149189, 1.83419], [2.386141, 2.759176, 2.024413], [1.69269, 1.130273, 4.085321], [4.312955, 1.50778, 3.5362], [1.318512, 3.939296, 4.214713], [3.938777, 4.316802, 3.665592], [5.25963, -0.354113, 5.916723], [3.245326, 2.6879, 5.7265], [-0.0, -0.0, 0.0], [2.826, 2.826, 0.0], [-0.010266, -0.102462, 3.875457], [2.815734, 2.723538, 3.875457], [2.835789, -0.061679, 1.985135], [0.052264, 2.452186, 1.843517], [2.795679, -0.143246, 5.765778], [-0.072797, 2.99489, 5.907396]]}}, {"material": "KNbO₃", "is_an_ordered_model_of_an_alloy": false, "strains_along_the_cell_vectors_in_the_plane_percent": [0.0, 0.0], "principal_strains_in_the_plane_percent": [0.0, 0.0], "strain_along_the_growth_percent": 0.0, "mean_bonds_A": {"Nb–O": 1.998}, "mean_B_O_B_angles_degrees": {"in the plane": 180.0, "across the plane": 180.0}, "electronic_permittivity_r2scan": 5.73, "share_of_exact_exchange": 0.174, "orbitals_of_the_edges_r2scan": {"valence": {"O 2p": 1.0}, "conduction": {"Nb 4d": 1.0}}, "gap_eV": {"r²SCAN": 1.947, "HSE06": 2.828, "dielectric-dependent hybrid": 2.934, "that hybrid with spin–orbit coupling": 2.889}, "structure_before_relaxing_A": {"symbols": ["O", "O", "O", "O", "O", "O", "O", "O", "O", "O", "O", "O", "Nb", "Nb", "Nb", "Nb", "K", "K", "K", "K"], "cell": [[5.652, 0.0, 0.0], [0.0, 5.652, 0.0], [0.0, 0.0, 7.992]], "positions": [[1.2717, 1.5543, -0.199828], [4.0977, 1.2717, 0.199828], [1.5543, 4.3803, -0.199828], [4.3803, 4.0977, 0.199828], [0.28256, 0.0, 1.998], [2.54344, 2.826, 1.998], [1.2717, 1.5543, 4.195828], [4.0977, 1.2717, 3.796172], [1.5543, 4.3803, 4.195828], [4.3803, 4.0977, 3.796172], [-0.28256, 0.0, 5.994], [3.10856, 2.826, 5.994], [0.0, 0.0, 0.0], [2.826, 2.826, 0.0], [0.0, 0.0, 3.996], [2.826, 2.826, 3.996], [2.826, 0.0, 1.998], [0.0, 2.826, 1.998], [2.826, 0.0, 5.994], [0.0, 2.826, 5.994]]}, "structure_after_relaxing_A": {"symbols": ["O", "O", "O", "O", "O", "O", "O", "O", "O", "O", "O", "O", "Nb", "Nb", "Nb", "Nb", "K", "K", "K", "K"], "cell": [[5.652, 0.0, 0.0], [0.0, 5.652, 0.0], [0.0, 0.0, 7.992261]], "positions": [[1.413109, 1.412932, 7.992041], [4.239109, 1.413068, 0.00022], [1.412891, 4.238932, 7.992041], [4.238891, 4.239068, 0.00022], [-0.000508, -0.000347, 1.998065], [2.826508, 2.825653, 1.998065], [1.413109, 1.412932, 3.99635], [4.239109, 1.413068, 3.99591], [1.412891, 4.238932, 3.99635], [4.238891, 4.239068, 3.99591], [5.652508, 0.000347, 5.994196], [2.825492, 2.826347, 5.994196], [0.0, -0.0, 0.0], [2.826, 2.826, 0.0], [0.0, -0.0, 3.99613], [2.826, 2.826, 3.99613], [2.825328, -0.000307, 1.998065], [0.000672, 2.825693, 1.998065], [2.826672, 0.000307, 5.994196], [-0.000672, 2.826307, 5.994196]]}}], "superlattice": {"thicknesses_A": {"KNbO₃": 22.0, "La₀.₅Bi₀.₅Al₀.₅Sc₀.₅O₃": 25.2}, "atoms_held": [1, 3, 6, 8, 11, 14, 17, 20, 23, 26, 29, 31, 34, 36, 39, 42, 45, 48, 51, 53, 56, 59, 63, 66, 70, 73, 76, 79, 82, 85, 89, 92, 95, 98, 102, 105, 108, 111, 115, 118], "structure_before_relaxing_A": {"symbols": ["O", "O", "O", "O", "O", "O", "O", "O", "O", "O", "O", "O", "O", "O", "O", "O", "O", "O", "O", "O", "O", "O", "O", "O", "O", "O", "O", "O", "O", "O", "O", "O", "O", "Nb", "Nb", "Nb", "Nb", "Nb", "Nb", "Nb", "Nb", "Nb", "Nb", "Nb", "K", "K", "K", "K", "K", "K", "K", "K", "K", "K", "K", "O", "O", "O", "O", "O", "O", "O", "O", "O", "O", "O", "O", "O", "O", "O", "O", "O", "O", "O", "O", "O", "O", "O", "O", "O", "O", "O", "O", "O", "O", "O", "O", "O", "O", "O", "O", "O", "O", "O", "Al", "Al", "Al", "Sc", "Sc", "Sc", "Sc", "Sc", "Sc", "Sc", "Al", "Al", "Al", "La", "La", "La", "Bi", "Bi", "Bi", "La", "La", "La", "La", "Bi", "Bi", "Bi"], "cell": [[5.652, 0.0, 0.0], [0.0, 5.652, 0.0], [-0.066732, -0.666006, 47.169185]], "positions": [[1.346377, 0.746926, 47.168965], [1.413109, 1.412932, 7.992041], [1.413109, 1.412932, 15.984302], [4.239109, 1.413068, 7.992481], [4.239109, 1.413068, 15.984742], [1.346159, 3.572926, 47.168965], [1.412891, 4.238932, 7.992041], [1.412891, 4.238932, 15.984302], [4.238891, 4.239068, 7.992481], [4.238891, 4.239068, 15.984742], [-0.000508, -0.000347, 1.998065], [-0.000508, -0.000347, 9.990326], [-0.000508, -0.000347, 17.982587], [2.826508, 2.825653, 1.998065], [2.826508, 2.825653, 9.990326], [2.826508, 2.825653, 17.982587], [1.413109, 1.412932, 3.99635], [1.413109, 1.412932, 11.988611], [1.413109, 1.412932, 19.980872], [4.239109, 1.413068, 3.99591], [4.239109, 1.413068, 11.988171], [4.239109, 1.413068, 19.980432], [1.412891, 4.238932, 3.99635], [1.412891, 4.238932, 11.988611], [1.412891, 4.238932, 19.980872], [4.238891, 4.239068, 3.99591], [4.238891, 4.239068, 11.988171], [4.238891, 4.239068, 19.980432], [0.000508, 0.000347, 5.994196], [0.000508, 0.000347, 13.986457], [2.825492, 2.826347, 5.994196], [2.825492, 2.826347, 13.986457], [2.825492, 2.826347, 21.978718], [-0.0, -0.0, 0.0], [-0.0, -0.0, 7.992261], [-0.0, -0.0, 15.984522], [2.826, 2.826, 7.992261], [2.826, 2.826, 15.984522], [-0.0, -0.0, 3.99613], [-0.0, -0.0, 11.988391], [-0.0, -0.0, 19.980652], [2.826, 2.826, 3.99613], [2.826, 2.826, 11.988391], [2.826, 2.826, 19.980652], [2.825328, -0.000307, 1.998065], [2.825328, -0.000307, 9.990326], [2.825328, -0.000307, 17.982587], [0.000672, 2.825693, 1.998065], [0.000672, 2.825693, 9.990326], [0.000672, 2.825693, 17.982587], [2.826672, 0.000307, 5.994196], [2.826672, 0.000307, 13.986457], [-0.000672, 2.826307, 5.994196], [-0.000672, 2.826307, 13.986457], [-0.000672, 2.826307, 21.978718], [1.103129, 1.544938, 23.677589], [1.082596, 1.340013, 31.428502], [1.062063, 1.135088, 39.179415], [4.077782, 1.075582, 24.183539], [4.057249, 0.870657, 31.934452], [4.036716, 0.665732, 39.685365], [4.082915, 1.126814, 0.267093], [1.563952, 4.473955, 23.649353], [1.543419, 4.26903, 31.400266], [1.522886, 4.064105, 39.151179], [4.538605, 4.004598, 24.155303], [4.518072, 3.799673, 31.906216], [4.497539, 3.594748, 39.657129], [4.543738, 4.05583, 0.238857], [0.366705, 0.097957, 25.750636], [0.346172, -0.106968, 33.501549], [0.325639, -0.311893, 41.252462], [2.381008, 2.707944, 25.940859], [2.360475, 2.503019, 33.691772], [2.339942, 2.298094, 41.442685], [1.687557, 1.079041, 28.001767], [1.667024, 0.874116, 35.75268], [1.646491, 0.669191, 43.503593], [4.307822, 1.456548, 27.452646], [4.287289, 1.251623, 35.203559], [4.266756, 1.046698, 42.954472], [1.313379, 3.888064, 28.131159], [1.292846, 3.683139, 35.882072], [1.272313, 3.478214, 43.632985], [3.933644, 4.26557, 27.582038], [3.913111, 4.060645, 35.332951], [3.892578, 3.85572, 43.083864], [5.27503, -0.20042, 22.082256], [5.254497, -0.405345, 29.833169], [5.233964, 5.04173, 37.584082], [5.213431, 4.836805, 45.334995], [3.240193, 2.636668, 29.642946], [3.21966, 2.431743, 37.393859], [3.199127, 2.226818, 45.144772], [-0.005133, -0.051232, 23.916446], [-0.025666, -0.256157, 31.667359], [-0.046199, -0.461082, 39.418272], [2.820867, 2.774768, 23.916446], [2.800334, 2.569843, 31.667359], [2.779801, 2.364918, 39.418272], [2.826, 2.826, -0.0], [-0.015399, -0.153694, 27.791903], [-0.035932, -0.358619, 35.542816], [-0.056465, -0.563544, 43.293729], [2.810601, 2.672306, 27.791903], [2.790068, 2.467381, 35.542816], [2.769535, 2.262456, 43.293729], [2.830656, -0.112911, 25.901581], [2.810123, -0.317836, 33.652494], [2.78959, -0.522761, 41.403407], [0.047131, 2.400954, 25.759963], [0.026598, 2.196029, 33.510876], [0.006065, 1.991104, 41.261789], [2.811079, 0.010447, 21.931311], [2.790546, -0.194478, 29.682224], [2.770013, -0.399403, 37.433137], [2.74948, -0.604328, 45.18405], [5.57407, 2.943658, 29.823842], [5.553537, 2.738733, 37.574755], [5.533004, 2.533808, 45.325668]]}, "structure_after_relaxing_A": {"symbols": ["O", "O", "O", "O", "O", "O", "O", "O", "O", "O", "O", "O", "O", "O", "O", "O", "O", "O", "O", "O", "O", "O", "O", "O", "O", "O", "O", "O", "O", "O", "O", "O", "O", "Nb", "Nb", "Nb", "Nb", "Nb", "Nb", "Nb", "Nb", "Nb", "Nb", "Nb", "K", "K", "K", "K", "K", "K", "K", "K", "K", "K", "K", "O", "O", "O", "O", "O", "O", "O", "O", "O", "O", "O", "O", "O", "O", "O", "O", "O", "O", "O", "O", "O", "O", "O", "O", "O", "O", "O", "O", "O", "O", "O", "O", "O", "O", "O", "O", "O", "O", "O", "Al", "Al", "Al", "Sc", "Sc", "Sc", "Sc", "Sc", "Sc", "Sc", "Al", "Al", "Al", "La", "La", "La", "Bi", "Bi", "Bi", "La", "La", "La", "La", "Bi", "Bi", "Bi"], "cell": [[5.652, 0.0, 0.0], [0.0, 5.652, 0.0], [-0.066732, -0.666006, 47.169185]], "positions": [[1.210714, 0.738104, 46.818351], [1.413109, 1.412932, 7.992041], [1.408372, 1.446011, 15.972326], [4.239109, 1.413068, 7.992481], [4.235709, 1.4494, 16.005176], [1.413174, 3.711875, 46.88339], [1.412891, 4.238932, 7.992041], [1.411217, 4.269027, 15.966231], [4.238891, 4.239068, 7.992481], [4.234951, 4.272472, 15.995855], [0.058287, 0.041911, 1.995073], [-0.000508, -0.000347, 9.990326], [0.04643, -0.017648, 17.982767], [2.724993, 2.794357, 2.083197], [2.826508, 2.825653, 9.990326], [2.766248, 2.836094, 17.97717], [1.374403, 1.396631, 4.058777], [1.413109, 1.412932, 11.988611], [1.402293, 1.378247, 20.062228], [4.216403, 1.400414, 4.00321], [4.239109, 1.413068, 11.988171], [4.169487, 1.310704, 19.897374], [1.368003, 4.244375, 4.03135], [1.412891, 4.238932, 11.988611], [1.494444, 4.290521, 20.149771], [4.21412, 4.242056, 3.983729], [4.238891, 4.239068, 11.988171], [4.274686, 4.17788, 19.94286], [-0.028474, -0.007794, 6.008036], [0.000508, 0.000347, 13.986457], [2.815353, 2.828895, 6.021205], [2.825492, 2.826347, 13.986457], [2.982829, 2.681999, 21.867532], [-0.033581, 0.021754, 0.097544], [0.0, 0.0, 7.992261], [0.001694, -0.121126, 15.992291], [2.826, 2.826, 7.992261], [2.818979, 2.707698, 15.973311], [0.117278, -0.00184, 4.072631], [0.0, 0.0, 11.988391], [-0.028413, 0.093791, 20.008996], [2.944378, 2.817344, 3.972862], [2.826, 2.826, 11.988391], [2.836382, 2.917852, 19.973593], [2.852728, -0.026008, 2.029335], [2.825328, -0.000307, 9.990326], [2.815793, -0.013157, 17.957661], [0.025548, 2.825471, 2.036206], [0.000672, 2.825693, 9.990326], [-0.003867, 2.808399, 17.972073], [2.854929, -0.003867, 6.020737], [2.826672, 0.000307, 13.986457], [0.021837, 2.825066, 6.022562], [-0.000672, 2.826307, 13.986457], [0.002913, 2.861324, 22.067681], [1.472206, 1.283535, 23.717617], [1.082596, 1.340013, 31.428502], [1.05408, 1.152053, 39.135039], [4.354874, 1.401008, 24.171864], [4.057249, 0.870657, 31.934452], [3.994893, 0.65141, 39.603402], [4.100545, 1.184857, -0.120585], [1.438168, 4.381909, 23.738022], [1.543419, 4.26903, 31.400266], [1.525427, 4.076894, 39.191406], [4.189758, 4.459197, 24.022802], [4.518072, 3.799673, 31.906216], [4.48921, 3.603022, 39.651711], [4.445674, 4.072793, 0.048199], [0.340407, 0.159003, 25.773063], [0.346172, -0.106968, 33.501549], [0.274798, -0.254422, 41.209044], [2.432637, 2.651567, 25.966883], [2.360475, 2.503019, 33.691772], [2.359393, 2.16806, 41.405291], [1.709677, 1.08585, 28.027053], [1.667024, 0.874116, 35.75268], [1.689949, 0.58303, 43.466788], [4.37912, 1.549555, 27.468916], [4.287289, 1.251623, 35.203559], [4.350632, 1.150109, 43.052592], [1.2924, 3.88265, 28.129606], [1.292846, 3.683139, 35.882072], [1.117822, 3.337931, 43.409622], [3.8969, 4.344355, 27.578308], [3.913111, 4.060645, 35.332951], [3.814868, 3.896227, 42.981891], [5.439194, 0.032005, 21.939777], [5.258513, -0.397827, 29.835706], [5.233964, 5.04173, 37.584082], [5.241895, 4.726715, 45.179758], [3.246525, 2.671233, 29.641862], [3.21966, 2.431743, 37.393859], [3.115068, 2.387602, 45.064363], [0.041182, -0.040793, 23.8849], [-0.025666, -0.256157, 31.667359], [-0.068626, -0.42373, 39.391676], [2.797599, 2.880772, 23.966505], [2.800334, 2.569843, 31.667359], [2.790797, 2.360397, 39.38442], [2.799976, 2.824152, 0.013052], [-0.003142, -0.160627, 27.802839], [-0.035932, -0.358619, 35.542816], [-0.07739, -0.568742, 43.201589], [2.807286, 2.716511, 27.798646], [2.790068, 2.467381, 35.542816], [2.727771, 2.246642, 43.237413], [2.834854, 0.018113, 25.838811], [2.810123, -0.317836, 33.652494], [2.75514, -0.489875, 41.314771], [-0.007518, 2.386138, 25.803156], [0.026598, 2.196029, 33.510876], [0.051737, 2.075461, 41.281113], [2.817809, 0.075924, 22.17701], [2.794521, -0.199791, 29.6804], [2.770013, -0.399403, 37.433137], [2.728306, -0.683565, 45.1792], [5.577265, 2.934165, 29.828934], [5.553537, 2.738733, 37.574755], [5.384683, 2.454328, 45.131915]]}}, "run_times": ["r²SCAN relaxation of a strained layer in the DFT code, 4 runs (20 atoms): 16 to 178 s each on 16 vCPUs (AMD EPYC, Intel Xeon).", "r²SCAN bands and permittivity of a strained layer in the DFT code, 2 runs (20 atoms): 78 to 306 s each on 16 vCPUs (Intel Xeon).", "r²SCAN, HSE06, dielectric-dependent hybrid and spin–orbit levels of a strained layer in the DFT code, 2 runs (20 atoms): 92 to 237 s each on 16 vCPUs (AMD EPYC, Intel Xeon).", "r²SCAN relaxation of the superlattice (120 atoms): 347 s on 16 vCPUs (Intel Xeon)."]}